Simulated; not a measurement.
{"material": "amorphous SiO₂/largely crystalline HfO₂ with an oxide layer of 75% Rb and 25% U", "family": "dipole layers between amorphous silica and largely crystalline hafnia", "design": {"dopant": "Rb", "codopant": "U", "share": 25}, "added_cations_1e14_per_cm2": {"Rb": 5.44, "U": 1.81}, "method": "Learned potentials made this structure. NEP89 quenched the two films, and PET-MAD relaxed them, and then, with every mass set to 25 u, melted the middle of the stack at 5000 K, held it at 3200 K for 4.5 ps, cooled it to 1400 K in 9 ps and then to 100 K, and relaxed it. r²SCAN at 500 eV (PAW, Γ point, dipole correction) then relaxed it for up to 12 steps, towards 0.12 eV/Å. Atoms tagged 0 stayed where the potentials put them, and those tagged 2 moved as one body. The undoped stacks' and crystalline oxides' values were calculated beforehand in the DFT code, with the same PAW files. A threshold shift is the vacuum step of a blank, which is the same stack with a layer of HfO₂, less this stack's.", "check_against_measurements": "This method missed its check: for six elements, differences between mean shifts were 0.32 V off, where 0.25 was allowed and predicting no change gives 0.44. That supports a large change's direction, and not its size. The other quantities are unchecked. No measured shift was compared for Rb. No measured shift was compared for U.", "limits": "There is no silicon channel, gate metal or fixed charge, and the layer was put at the interface by hand. The potentials have no explicit long-range electrostatics. PET-MAD's energies favour large dipoles more than r²SCAN's do, so it probably exaggerates differences between layers. The slab's free faces can set its gap. The melt's height is fixed by an assumed volume for each oxide, which the added thickness mostly repeats.", "note": "This is one small glass. Its step scatters from glass to glass by 0.6 to 1.2 V, depending on the layer, so only the mean of many is a prediction. A state's shares are as the DFT code divides it among the atoms, and another division would give other shares.", "zero_of_the_shifts": "The blank only adds HfO₂ to HfO₂, which should shift nothing, yet its vacuum step lies 0.26 ± 0.05 V from that of the stack with no layer, for an unknown cause. So the zero of these shifts is unsure by about that much, and those from the blank were mostly more negative than the measured ones.", "threshold_shift_of_all_cells_V": {"mean": -1.321, "standard_error": 0.109, "cells": 113, "mean_from_the_stack_with_no_layer": -1.048}, "r2SCAN": {"vacuum_step_hafnia_less_silica_eV": -1.481, "slab_gap_eV": 1.66, "highest_filled_state_shares": {"O": 0.96, "Si": 0.04, "Hf": 0.0, "U": 0.0, "Rb": 0.0}, "lowest_empty_state_shares": {"O": 0.1, "Si": 0.0, "Hf": 0.0, "U": 0.89, "Rb": 0.0}, "threshold_shift_V": -0.905, "largest_force_left_eV_per_angstrom": 0.341, "dopants": {"Rb": {"effective_coordination_number": 6.34, "oxygen_bond_angstrom": 2.911, "share_of_its_oxygens_on_Si": 0.63, "share_of_its_oxygens_on_Hf": 0.3}, "U": {"effective_coordination_number": 4.18, "oxygen_bond_angstrom": 2.001, "share_of_its_oxygens_on_Si": 0.18, "share_of_its_oxygens_on_Hf": 0.55}}, "Si_O_Si_bridges": 46, "oxygens_on_one_Si": 5, "O_O_bonds": 0}, "structure_from_the_learned_potentials": {"cell_angstrom": [10.5, 10.5, 30.0], "elements": "O Si Si Si O O O Si O O O Si Si O Si O Si Si Si O Si O O Si O O O Si Si O O O O O Si O O Si O O Si O O O O Si O O Si O O O O Si O Si O O O Si Si O O Si O O O O O O O O Hf O O Hf O O O O Hf O O Hf Hf O Hf O O O Hf O Hf O O O O O Hf O Hf O O O Hf O O Hf O O Hf Hf O O Hf O O O O Hf Hf O O O O Hf O Hf O O Hf O O O Hf O O O Hf O Hf O O Hf U Rb O O O O Rb Rb O Rb O U O Rb O Rb O", "tags": "11100011111001000110111001011001110001011000001100101011000001110010000121212211121221122211111221212111221211112122221122111122221211222222112111111111111111111", "positions_angstrom": [[1.753, 3.216, 14.421], [4.373, 4.582, 11.51], [6.726, 6.883, 9.243], [1.159, 3.825, 6.139], [6.919, 7.622, 6.155], [6.469, 1.469, 6.376], [10.412, 4.281, 10.114], [10.275, 4.0, 11.686], [0.527, 2.627, 11.998], [6.975, 0.196, 11.403], [2.174, 9.558, 10.417], [8.874, 3.632, 6.464], [10.361, 4.846, 8.64], [5.77, 0.187, 13.936], [3.841, 4.795, 5.943], [1.033, 4.197, 7.726], [7.846, 0.888, 7.053], [6.798, 1.249, 10.025], [3.758, 0.158, 10.265], [4.77, 3.497, 5.544], [7.275, 4.33, 11.163], [2.747, 1.416, 10.844], [4.42, 9.96, 11.63], [8.081, 8.376, 7.038], [1.217, 0.791, 8.376], [8.698, 4.05, 12.016], [1.856, 8.238, 7.556], [5.831, 10.017, 12.45], [0.934, 10.216, 9.606], [8.982, 2.022, 6.758], [10.392, 9.069, 9.008], [5.803, 3.919, 11.868], [6.138, 7.688, 10.494], [7.162, 5.958, 12.253], [2.26, 1.358, 7.273], [3.602, 4.779, 7.542], [3.718, 9.927, 8.766], [1.376, 1.284, 11.738], [2.317, 4.683, 5.35], [7.344, 2.763, 10.326], [2.02, 4.563, 13.511], [7.567, 8.204, 8.598], [1.594, 2.268, 6.124], [10.159, 4.002, 5.513], [4.715, 6.122, 5.621], [6.066, 3.047, 6.427], [4.547, 6.199, 11.867], [5.179, 1.116, 9.856], [0.318, 7.854, 8.032], [0.245, 6.421, 8.805], [0.203, 0.46, 10.875], [8.157, 9.908, 6.497], [1.715, 0.762, 13.254], [4.162, 3.597, 8.484], [0.622, 4.997, 12.682], [5.998, 7.008, 11.963], [7.372, 3.883, 5.902], [3.384, 2.216, 8.085], [7.768, 0.681, 8.639], [3.17, 9.232, 7.39], [5.41, 7.195, 6.631], [4.028, 4.194, 9.974], [7.296, 5.434, 9.816], [1.773, 1.576, 14.733], [5.585, 6.609, 8.146], [2.811, 0.039, 6.496], [3.167, 4.059, 12.436], [9.612, 7.793, 6.911], [8.996, 4.578, 7.787], [4.389, 8.449, 6.699], [5.712, 3.369, 7.999], [6.092, 8.394, 12.847], [4.205, 0.028, 24.221], [1.546, 7.074, 19.06], [5.678, 0.03, 22.836], [3.229, 10.5, 20.46], [2.913, 8.786, 24.593], [8.198, 7.028, 22.642], [7.02, 8.734, 20.864], [9.602, 8.818, 20.948], [0.503, 1.745, 19.425], [8.201, 3.529, 22.643], [9.528, 5.405, 20.404], [4.205, 3.529, 24.224], [6.79, 5.282, 23.128], [4.31, 5.262, 20.845], [0.507, 5.093, 19.069], [5.673, 7.03, 22.834], [0.106, 1.779, 24.644], [0.106, 8.78, 24.646], [5.777, 1.796, 19.153], [9.576, 1.776, 20.872], [8.41, 3.519, 20.479], [9.793, 0.078, 18.996], [1.798, 5.234, 20.89], [2.952, 0.03, 22.635], [5.353, 8.778, 24.649], [1.823, 8.776, 21.01], [9.457, 3.529, 24.224], [4.541, 6.919, 18.918], [1.539, 5.284, 23.122], [1.814, 1.79, 20.981], [7.073, 6.864, 18.927], [1.779, 3.451, 18.967], [1.543, 1.781, 23.121], [0.421, 7.032, 22.831], [9.3, 8.054, 15.922], [6.793, 1.779, 23.129], [4.336, 1.74, 20.606], [1.763, 0.0, 19.059], [5.745, 8.808, 19.069], [8.382, 7.132, 20.536], [5.677, 3.53, 22.837], [7.051, 5.3, 20.99], [1.542, 8.782, 23.119], [0.426, 0.031, 22.83], [0.104, 5.281, 24.647], [5.351, 5.28, 24.65], [7.035, 1.816, 20.932], [3.166, 3.527, 20.479], [9.455, 7.03, 24.224], [8.203, 0.023, 22.643], [4.548, 3.603, 18.891], [4.503, 10.488, 18.696], [7.024, 3.541, 19.016], [8.387, 0.068, 20.543], [2.95, 3.532, 22.64], [9.46, 0.027, 24.223], [8.164, 5.282, 24.597], [8.166, 1.782, 24.598], [0.482, 8.886, 19.484], [2.91, 5.285, 24.593], [3.791, 9.086, 15.473], [0.545, 1.241, 15.671], [6.791, 8.78, 23.127], [2.946, 7.039, 22.638], [0.425, 3.532, 22.831], [2.914, 1.782, 24.592], [4.202, 7.031, 24.222], [5.354, 1.779, 24.65], [3.12, 7.0, 20.465], [3.272, 1.292, 15.393], [8.164, 8.779, 24.6], [5.704, 5.237, 19.412], [8.374, 6.882, 17.034], [8.931, 8.616, 11.418], [4.291, 8.774, 20.598], [6.135, 8.939, 17.059], [10.141, 5.615, 17.326], [2.515, 5.757, 14.396], [8.653, 0.244, 16.413], [1.735, 7.402, 16.235], [5.801, 1.442, 16.85], [4.801, 3.867, 15.167], [7.023, 0.088, 19.069], [4.842, 10.46, 16.032], [9.401, 7.764, 18.711], [2.637, 8.16, 12.793], [7.278, 5.477, 16.485], [9.578, 3.68, 15.283], [9.791, 3.334, 18.929]]}, "structure_after_r2SCAN": {"cell_angstrom": [10.5, 10.5, 30.0], "elements": "O Si Si Si O O O Si O O O Si Si O Si O Si Si Si O Si O O Si O O O Si Si O O O O O Si O O Si O O Si O O O O Si O O Si O O O O Si O Si O O O Si Si O O Si O O O O O O O O Hf O O Hf O O O O Hf O O Hf Hf O Hf O O O Hf O Hf O O O O O Hf O Hf O O O Hf O O Hf O O Hf Hf O O Hf O O O O Hf Hf O O O O Hf O Hf O O Hf O O O Hf O O O Hf O Hf O O Hf U Rb O O O O Rb Rb O Rb O U O Rb O Rb O", "tags": "11100011111001000110111001011001110001011000001100101011000001110010000121212211121221122211111221212111221211112122221122111122221211222222112111111111111111111", "positions_angstrom": [[1.528, 3.374, 14.331], [4.372, 4.566, 11.509], [6.735, 6.873, 9.232], [1.159, 3.825, 6.139], [6.919, 7.622, 6.155], [6.469, 1.469, 6.376], [10.369, 4.258, 10.086], [10.238, 4.025, 11.648], [0.506, 2.675, 11.958], [7.039, 0.058, 11.179], [2.142, 9.584, 10.369], [8.874, 3.632, 6.464], [10.361, 4.846, 8.64], [5.885, 0.354, 13.535], [3.841, 4.795, 5.943], [1.033, 4.197, 7.726], [7.846, 0.888, 7.053], [6.78, 1.217, 9.95], [3.72, 0.149, 10.252], [4.77, 3.497, 5.544], [7.256, 4.254, 11.108], [2.738, 1.366, 10.99], [4.433, 9.813, 11.492], [8.081, 8.376, 7.038], [1.217, 0.791, 8.376], [8.663, 4.001, 11.987], [1.856, 8.238, 7.556], [5.884, 9.942, 12.199], [0.894, 10.239, 9.594], [8.982, 2.022, 6.758], [10.392, 9.069, 9.008], [5.804, 3.901, 11.873], [6.147, 7.653, 10.494], [7.219, 5.975, 12.315], [2.26, 1.358, 7.273], [3.602, 4.779, 7.542], [3.718, 9.927, 8.766], [1.299, 1.295, 11.777], [2.317, 4.683, 5.35], [7.317, 2.727, 10.3], [1.927, 4.678, 13.432], [7.567, 8.204, 8.598], [1.594, 2.268, 6.124], [10.159, 4.002, 5.513], [4.715, 6.122, 5.621], [6.066, 3.047, 6.427], [4.604, 6.169, 11.867], [5.141, 1.146, 9.882], [0.318, 7.854, 8.032], [0.245, 6.421, 8.805], [0.172, 0.466, 10.88], [8.157, 9.908, 6.497], [1.409, 0.828, 13.355], [4.162, 3.597, 8.484], [0.566, 5.114, 12.55], [6.049, 6.983, 11.972], [7.372, 3.883, 5.902], [3.384, 2.216, 8.085], [7.768, 0.681, 8.639], [3.17, 9.232, 7.39], [5.41, 7.195, 6.631], [4.029, 4.186, 9.978], [7.286, 5.412, 9.827], [1.669, 1.793, 14.724], [5.585, 6.609, 8.146], [2.811, 0.039, 6.496], [3.113, 4.11, 12.411], [9.612, 7.793, 6.911], [8.996, 4.578, 7.787], [4.389, 8.449, 6.699], [5.712, 3.369, 7.999], [6.16, 8.402, 12.808], [4.106, 0.098, 23.096], [1.415, 7.148, 17.934], [5.578, 0.099, 21.711], [3.091, 10.568, 19.363], [2.814, 8.856, 23.468], [8.098, 7.098, 21.517], [6.936, 8.772, 19.821], [9.522, 8.881, 19.88], [0.446, 1.81, 18.023], [8.102, 3.598, 21.518], [9.461, 5.492, 19.283], [4.106, 3.599, 23.099], [6.69, 5.352, 22.003], [4.202, 5.328, 19.737], [0.383, 5.207, 17.871], [5.573, 7.1, 21.709], [0.007, 1.848, 23.519], [0.007, 8.85, 23.522], [5.745, 1.909, 18.168], [9.505, 1.873, 19.609], [8.384, 3.602, 19.357], [9.691, 0.096, 17.87], [1.684, 5.31, 19.758], [2.853, 0.1, 21.51], [5.254, 8.848, 23.524], [1.724, 8.83, 19.902], [9.358, 3.598, 23.099], [4.439, 6.999, 17.85], [1.44, 5.353, 21.997], [1.704, 1.86, 19.754], [6.951, 6.986, 17.918], [1.708, 3.613, 17.771], [1.443, 1.851, 21.996], [0.322, 7.102, 21.706], [9.023, 8.227, 14.729], [6.693, 1.849, 22.004], [4.227, 1.789, 19.506], [1.699, -0.023, 17.924], [5.69, 8.787, 18.138], [8.328, 7.201, 19.45], [5.578, 3.6, 21.712], [6.969, 5.371, 19.882], [1.442, 8.851, 21.995], [0.327, 0.101, 21.706], [0.005, 5.35, 23.522], [5.252, 5.35, 23.525], [6.981, 1.921, 19.863], [3.025, 3.592, 19.337], [9.356, 7.1, 23.099], [8.104, 0.093, 21.518], [4.476, 3.669, 17.816], [4.41, 10.462, 17.61], [6.96, 3.609, 17.934], [8.356, 0.17, 19.445], [2.851, 3.601, 21.515], [9.361, 0.097, 23.098], [8.065, 5.352, 23.472], [8.067, 1.851, 23.474], [0.363, 8.956, 18.392], [2.811, 5.355, 23.468], [3.672, 9.269, 14.739], [0.541, 1.552, 15.849], [6.692, 8.85, 22.002], [2.846, 7.109, 21.513], [0.326, 3.602, 21.706], [2.814, 1.852, 23.468], [4.103, 7.101, 23.097], [5.255, 1.849, 23.525], [2.995, 7.054, 19.355], [3.189, 1.507, 15.193], [8.065, 8.849, 23.475], [5.62, 5.316, 18.333], [8.063, 7.133, 15.921], [9.013, 8.473, 11.473], [4.19, 8.84, 19.558], [6.223, 8.905, 16.108], [9.821, 5.837, 16.231], [2.454, 5.871, 14.285], [8.463, 0.344, 15.373], [1.319, 7.946, 15.304], [5.862, 1.572, 16.031], [4.701, 4.074, 14.956], [6.897, 0.136, 18.087], [4.791, 10.558, 15.39], [9.224, 7.924, 17.586], [2.6, 7.903, 12.316], [6.946, 5.626, 15.744], [8.946, 3.648, 14.906], [9.698, 3.467, 17.73]]}, "run_times": ["melt and quench of 2 cells with the learned potential PET-MAD, 64 runs (161 atoms): 2,244 to 7,553 s each on 4 vCPUs (AMD EPYC, Intel Xeon).", "r²SCAN relaxation, 122 runs (161 atoms): 326 to 2,683 s each on 16 vCPUs (AMD EPYC, Intel Xeon).", "HSE06 single point, 2 runs (161 atoms): 611 to 837 s each on 16 vCPUs (AMD EPYC)."]}